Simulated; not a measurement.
{"formula": "Mg2NbMoO6", "space_group": "R3", "property": "phonon spectrum", "method": {"name": "harmonic phonons by finite displacements in r²SCAN+U", "program": "Our DFT code for the forces and phonopy 4.13 for the interpolation, with our own scripts for the force constants and sums", "known_error": "In our tests of r²SCAN on magnetic insulators, mostly with a U, the highest optical frequency at Γ, without any longitudinal shift, was typically 1% from the measured one and at worst 35% (17 crystals), and the entropy, which lacks the spins' part, up to 22% too low (4)."}, "notes": ["The force constants are from frozen waves at 4 distinct wavevectors, on a superlattice that is at least 10 Å across.", "The LO–TO splitting is from Born charges and ε∞ found by perturbation theory in our DFT code with PBEsol+U, on the crystal as relaxed in PBEsol+U, with a U of 4.38 eV on Mo, so the longitudinal modes and the highest frequency are less sure than the rest.", "The optical frequencies at Γ are without the shift of the longitudinal modes.", "The sums over the modes are given whether or not the crystal survives to each temperature, and leave out anharmonicity, thermal expansion and the spins' part.", "An instability between the calculated wavevectors could be missed, as could a weak one to a uniform strain.", "The Debye temperature is that of a Debye spectrum with the same mean frequency, and can lie far from the usual one, which rests on the sound waves.", "The dispersion's lines are in the reciprocal axes of the conventional cell, and run from Γ up to the wave that doubles the primitive cell. A point with * is interpolated, which is least sure for the lowest branches, and can make a real mode imaginary. At ζ = 0 the longitudinal modes have their shift for that direction.", "Wavevectors q are in the reciprocal axes of the conventional cell.", "The remaining notes are on the crystal's structure and ground state.", "In r²SCAN+U, our DFT code puts Mo₂O₃, of which our lists have no measured sample, 0.2 eV per Mo below a mixture of Mo and MoO₂, with the metal at its fitted energy. VASP, whose U acts on other orbitals, puts it 0.1 eV above. So the energy of a reaction in which trivalent Mo changes its valence is unsure by a few tenths of an eV per Mo, which can bear on the energy above the hull.", "The gap in r²SCAN+U may be too narrow, but a U on Mo or W can also open a gap in a crystal that is really a metal.", "r²SCAN+U can choose the wrong magnetic order, or give one to a crystal that really has none."], "values": {"has_imaginary_modes": false, "highest_frequency_cm-1": 770, "optical_frequencies_at_gamma_cm-1": [186, 222, 222, 241, 241, 262, 278, 278, 286, 306, 306, 350, 371, 371, 407, 419, 419, 426, 462, 462, 491, 544, 559, 559, 603, 603, 753], "highest_longitudinal_frequency_at_gamma_cm-1": 763, "frequencies_at_zone_boundary_cm-1": {"q = (0, 1/2, 1)": [120, 134, 153, 162, 184, 211, 232, 244, 250, 273, 286, 293, 306, 322, 341, 355, 388, 405, 412, 429, 462, 465, 503, 513, 538, 549, 566, 616, 713, 759], "q = (1/2, 0, 1/2)": [131, 136, 146, 155, 176, 194, 232, 249, 263, 275, 293, 307, 323, 328, 339, 363, 378, 385, 402, 416, 457, 476, 507, 517, 559, 570, 580, 611, 732, 761], "q = (0, 0, 3/2)": [138, 138, 152, 152, 183, 188, 242, 242, 251, 298, 299, 299, 338, 338, 358, 362, 362, 388, 421, 421, 456, 470, 470, 540, 563, 563, 593, 593, 731, 770]}, "dispersion_cm-1": {"(ζ, 0, 0)": {"ζ = 0": [0, 0, 0, 186, 222, 229, 241, 261, 262, 278, 284, 286, 305, 306, 350, 371, 383, 407, 419, 426, 442, 462, 491, 527, 544, 559, 596, 603, 743, 753], "ζ = 3/4*": [108, 127, 163, 173, 183, 196, 237, 244, 260, 277, 289, 308, 317, 330, 346, 364, 372, 396, 418, 424, 452, 468, 492, 524, 546, 568, 586, 604, 729, 761], "ζ = 3/2": [120, 134, 153, 162, 184, 211, 232, 244, 250, 273, 286, 293, 306, 322, 341, 355, 388, 405, 412, 429, 462, 465, 503, 513, 538, 549, 566, 616, 713, 759]}, "(ζ, ζ, 0)": {"ζ = 0": [0, 0, 0, 186, 222, 229, 241, 261, 262, 278, 284, 286, 305, 306, 350, 371, 383, 407, 419, 426, 442, 462, 491, 527, 544, 559, 596, 603, 743, 753], "ζ = 1/3*": [125, 140, 151, 161, 177, 187, 230, 246, 266, 274, 282, 299, 319, 340, 346, 358, 378, 394, 405, 423, 455, 476, 503, 509, 544, 548, 587, 611, 721, 762], "ζ = 1/2": [120, 134, 153, 162, 184, 211, 232, 244, 250, 273, 286, 293, 306, 322, 341, 355, 388, 405, 412, 429, 462, 465, 503, 513, 538, 549, 566, 616, 713, 759]}, "(0, 0, ζ)": {"ζ = 0": [0, 0, 0, 192, 222, 222, 241, 241, 269, 278, 278, 305, 305, 349, 366, 371, 371, 408, 419, 419, 428, 462, 462, 532, 559, 559, 603, 603, 725, 763], "ζ = 3/4*": [80, 82, 129, 183, 190, 202, 246, 248, 256, 291, 295, 312, 314, 326, 359, 366, 373, 400, 419, 421, 444, 456, 474, 536, 555, 562, 591, 611, 728, 767], "ζ = 3/2": [138, 138, 152, 152, 183, 188, 242, 242, 251, 298, 299, 299, 338, 338, 358, 362, 362, 388, 421, 421, 456, 470, 470, 540, 563, 563, 593, 593, 731, 770]}}, "density_of_states": {"bin_width_cm-1": 40, "percent_of_modes": [0, 1, 2, 7, 9, 4, 10, 10, 8, 9, 7, 7, 6, 6, 5, 3, 0, 1, 4, 2]}, "mean_frequency_cm-1": 374, "mean_frequency_by_element_cm-1": {"Mg": 315, "Nb": 248, "Mo": 229, "O": 439}, "debye_temperature_of_the_mean_frequency_K": 717, "widest_gap_cm-1": 97, "branch_groups": [{"branches": 28, "range_cm-1": [0, 616], "kinetic_energy_percent": {"O": 58, "Mg": 21, "Mo": 11, "Nb": 10}}, {"branches": 1, "range_cm-1": [713, 743], "kinetic_energy_percent": {"O": 89}}, {"branches": 1, "range_cm-1": [753, 770], "kinetic_energy_percent": {"O": 96}}], "zero_point_energy_meV_per_atom": 69.5, "vibrational_free_energy_meV_per_atom": {"50 K": 69, "100 K": 69, "200 K": 62, "298 K": 48, "600 K": -29, "1000 K": -187}, "vibrational_entropy_J_per_K_mol_atoms": {"50 K": 0.5, "100 K": 2.9, "200 K": 10.0, "298 K": 16.7, "600 K": 31.6, "1000 K": 43.7}, "isochoric_heat_capacity_J_per_K_mol_atoms": {"50 K": 1.5, "100 K": 6.2, "200 K": 14.5, "298 K": 18.8, "600 K": 23.1, "1000 K": 24.2}, "isochoric_specific_heat_at_298_K_J_per_g_K": 0.564, "mean_on_site_force_constant_N_per_m": {"Mg": 159, "Nb": 457, "Mo": 363, "O": 207}, "rms_displacement_along_one_axis_at_298_K_Å": {"Mg": 0.075, "Nb": 0.056, "Mo": 0.054, "O": 0.073}, "rms_displacement_along_one_axis_at_0_K_Å": {"Mg": 0.051, "Nb": 0.031, "Mo": 0.031, "O": 0.054}, "rms_displacement_by_axis_at_298_K_Å": {"Mg": {"c": 0.079, "perpendicular to c": 0.073}, "Nb": {"c": 0.056, "perpendicular to c": 0.056}, "Mo": {"c": 0.055, "perpendicular to c": 0.053}, "O": {"c": 0.077, "perpendicular to c": 0.071}}}, "structure": {"cell": {"a": 5.221, "c": 14.099}, "sites": [["Mg", "3a", 0, 0, 0], ["Mg", "3a", 0, 0, 0.4951], ["Nb", "3a", 0, 0, 0.2046], ["Mo", "3a", 0, 0, 0.7033], ["O", "9b", 0.0283, 0.3408, 0.2715], ["O", "9b", 0.0401, 0.6699, 0.7758]], "relaxed_in": "r²SCAN+U (U = 2.7 eV on Mo)", "starting_structure": "a calculated one from the Alexandria database"}, "ground_state": {"method": "r²SCAN+U", "program": "our DFT code", "energy_above_hull_meV_per_atom": 30, "magnetic_order": "antiferromagnetic"}, "notes_on_the_results": {"notes": ["The zone's boundary is listed only where a wave doubles the cell. The softest mode there has 42% of its kinetic energy on Nb, 25% on Mo, 18% on O and 15% on Mg. Nb moves furthest.", "The forces are those of its calculated antiferromagnetic order at 0 K."]}, "run_times": {"this_property": ["Our DFT code, r²SCAN+U single point, 93 runs (spin-polarised): from 11 s (20 atoms, 100 k-points) to 39 s (40 atoms, 50 k-points) on 16 vCPUs, summing to 41 min.", "Our DFT code, PBEsol+U single point (20 atoms, 49 k-points, spin-polarised): 11 s on 4 vCPUs (AMD EPYC).", "Our DFT code, PBEsol+U single point (20 atoms, 196 k-points, spin-polarised): 13 s on 16 vCPUs (AMD EPYC).", "Our DFT code, PBEsol+U relaxation (20 atoms, 49 k-points, spin-polarised, 6 steps): 10 s on 16 vCPUs (AMD EPYC).", "Our DFT code, PBEsol+U single point with band energies, 3 runs (20 atoms, 196 k-points, spin-polarised): from 14 s (bands at 15 k-points) to 21 s (bands at 53 k-points) on 16 vCPUs (AMD EPYC), summing to 55 s.", "Our DFT code, PBEsol+U DFPT permittivity and Born charges with their ground state (20 atoms, 75 k-points, further k-points of its own for the field's response, spin-polarised): 26 s on 16 vCPUs (AMD EPYC).", "phonopy, phonon spectrum and thermal properties from given force constants (10 atoms): 6 s on 4 vCPUs (AMD EPYC).", "phonopy, phonon density of states from given force constants (10 atoms): 3 s on 4 vCPUs (AMD EPYC).", "phonopy, phonon dispersion from given force constants (10 atoms): 1 s on 4 vCPUs (AMD EPYC).", "Together these used 11 vCPU-hours."]}}